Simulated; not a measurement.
{"formula": "BaCu2SiSe4", "space_group": "P3_221", "property": "elastic stiffness", "method": {"name": "r²SCAN, from the stresses under strains of about 1% with the atoms relaxed, at 0 K", "program": "dft", "known_error": "In our tests of r²SCAN on semiconductors and insulators without moments, the bulk modulus was typically 6% from the measured one (167 crystals), and the shear modulus 4%, mostly too high (57)."}, "notes": ["The constants are the independent ones, in Voigt's notation, with x along a and y in the plane of a and b.", "The first three moduli are a polycrystal's, as Hill's means of Reuss's and Voigt's bounds, and they give the sound speeds and the Debye temperature. The hydrostatic bulk modulus is a single crystal's, in the limit of zero pressure. The minimum conductivity is Cahill's estimate of what vibrations alone would carry in the same solid fully disordered, at high temperature, and isn't the crystal's.", "An elastically stable crystal can still have unstable vibrations.", "The remaining notes are on the crystal's structure and ground state.", "r²SCAN puts Cu's and Ag's filled d levels too high, so such a compound's gap is typically 0.6 to 1.1 eV too narrow, and can close."], "caution": "The crystal's structure or ground state is in some doubt; see the notes after the results.", "structure": {"cell": {"a": 6.46, "c": 16.105}, "sites": [["Ba", "3a", 0.4497, 0, "2/3"], ["Cu", "6c", 0.0756, 0.4235, 0.5782], ["Si", "3b", 0.2844, 0, "1/6"], ["Se", "6c", 0.0331, 0.5186, 0.9449], ["Se", "6c", 0.0936, 0.7684, 0.5048]], "relaxed_in": "r²SCAN", "starting_structure": "a calculated one from the Materials Cloud three-dimensional crystals database, as copied in the data set Massive Atomic Diversity"}, "values": {"bulk_modulus_GPa": 53.5, "shear_modulus_GPa": 28.8, "young_modulus_GPa": 73.2, "poisson_ratio": 0.27, "elastically_stable": true, "elastic_constants_GPa": {"C11": 90.4, "C12": 32.5, "C13": 35.6, "C33": 94.0, "C44": 28.9, "C14": -0.4}, "density_g_per_cm3": 5.21, "hydrostatic_bulk_modulus_GPa": 53.5, "bulk_modulus_bounds_GPa": [53.5, 53.5], "shear_modulus_bounds_GPa": [28.8, 28.8], "universal_anisotropy_index": 0.0, "bulk_over_shear_modulus": 1.86, "young_moduli_along_x_y_z_GPa": [72.2, 72.2, 73.4], "linear_compressibilities_along_x_y_z_per_TPa": [6.48, 6.48, 5.73], "longitudinal_sound_speed_km_per_s": 4.2, "transverse_sound_speed_km_per_s": 2.35, "mean_sound_speed_km_per_s": 2.62, "debye_temperature_K": 269, "minimum_lattice_thermal_conductivity_W_per_m_K": 0.59}, "measured": ["Measured on Cu2BaSiSe4 (trigonal): density 5.281 g/cm³ (single crystal, calculated from X-ray cell)."], "ground_state": {"method": "r²SCAN", "program": "dft", "energy_above_hull_meV_per_atom": 11, "magnetic_order": "none"}, "notes_on_the_results": {"notes": ["The remaining notes are on the crystal's structure and ground state.", "Another structure of this formula, one from our own calculations in space group Ama2, lies 5 meV per atom below the crystal."]}, "run_times": {"this_property": ["r²SCAN relaxation in a fixed cell for the elastic constants, 5 runs (24 atoms, 50 k-points): from 44 s (4 steps) to 96 s (5 steps) on 16 vCPUs (AMD EPYC), summing to 6.8 min."]}}